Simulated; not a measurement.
{"title": "A matched pair for the selective deposition of Ru: Ru(tmm)(CO)₃, with EtOH as the inhibitor, on Ru(0001) and on TiO₂", "precursor": "Ru(tmm)(CO)₃ [tricarbonyl(trimethylenemethane)ruthenium]", "inhibitor": "EtOH [ethanol]", "co-reactant": "H₂ [hydrogen]", "series": ["Selective deposition: Ru(tmm)(CO)₃ [tricarbonyl(trimethylenemethane)ruthenium], after each inhibitor, on two surfaces. The first is bare Ru(0001), and the second is amorphous TiO₂ with 4.1 OH per nm²", "Selective deposition: Ru(tmm)(CO)₃ [tricarbonyl(trimethylenemethane)ruthenium], after EtOH [ethanol], on two surfaces. The first is bare Ru(0001), and the second is each member in turn"], "method": "Plane-wave PAW DFT, on periodic slabs. Learned potentials quenched any glass and proposed the poses and paths, and r²SCAN+rVV10 refined the lowest, so it gives the structures, bond lengths and charges. The other functionals' energies are single points on those structures, with hybrids only where the slab has a gap. A lower pose or path may exist, and only a few sorts of first reaction were searched. On a layer those were up to three sorts at what is left of the surface, and one attack on the inhibitor.", "known_errors": "Such calculations failed our test of whether they predict a measured selectivity. A kinetic rule, which we fixed beforehand, turned their energies into a call of growth on one surface, on the other, or with no selectivity. It was right for 22 of 50 published cases (44%), where always saying “no selectivity” is right for 25. Of the 25 selective cases it got 6 and had 3 backwards, and it called 9 of the other 25 selective. Where all the functionals agreed it was right for 19 of 38. On 24 further cases it got 11, as does that same guess. This tests the slabs, the energies and that rule together, and says nothing of any one energy's accuracy. The simpler comparisons of rates that are given here weren't tested themselves, and neither they nor the methods' agreement should be read as a forecast of whether or where a film grows. Each surface is one small, ideal patch, which is taken to stay as it is. A rate is that of the most reactive site that was found, however scarce, so a face with few such sites can seem as reactive as one with many. Steps, grain boundaries, dirt, later reactions, the precursor's decomposition in the gas and the growth of nuclei are left out, so a ratio of first steps' rates isn't a film's selectivity. This method's transition states missed our check against measurements: r²SCAN+rVV10 put 18 of 19, mostly of small molecules on silicon and metals, lower against the gas than experiments do, and was off by 0.38 eV on average (76% of their mean size, or 3.7 decades in a rate at 250 °C), and rev-vdW-DF2 by 0.30 eV (59%). A second check judged r²SCAN+rVV10's mean errors by pass marks that we fixed beforehand. Its measurements are mostly of small molecules, and its desorptions mostly of weakly bound ones, near 200 K. The 55 free-energy barriers to desorption from metals were 22% off, mostly too high, which passes, but is no better than guessing one value for all (rev-vdW-DF2 was 30% off, mostly too low, and misses). Without Au and Ag r²SCAN+rVV10's error is 32%, which would miss. The 31 on bare oxides and graphite were 18% off, which passes (rev-vdW-DF2 was 29% off, and misses). The 20 prefactors of desorption were 1.5 decades off, mostly too high, which only just passes, but is no better than guessing one value for all. The 16 free-energy barriers to a first reaction on metals were 26% off, mostly too low, which misses (rev-vdW-DF2 was 26% off, mostly too low, and misses). The 14 free-energy barriers to a layer's decomposition on metals were 51% off, mostly too high, which misses, and is no better than guessing one value for all (rev-vdW-DF2 was 50% off, and misses). The worst was four times too high, in a perfect layer that left its fragments no free site, and 3 more layers gave no value. The 10 chances that a precursor reacts at a collision were 4.2 decades off, too high in 8, which misses, and is no better than guessing one value for all (rev-vdW-DF2 was 4.0 decades off, too high in 8, and misses). About half of those references are our estimates from the dose that saturates a face, whereas the calculation is for its best site. The 12 chances that H₂ or CH₄ reacts at a collision with a metal were 1.6 decades off, too high in 12, which passes (rev-vdW-DF2 was 1.0 decades off, too high in 10, and passes). The 43 full layers' densities were 27% off, which misses. On metals the outcome was right for 42 of 43 molecules that react on heating, and 18 of 27 that leave whole, which misses. Another 5 of its slowest cases hadn't ended. No rate was checked for a precursor of Mo, Ru or Hf, on a native oxide, or for any precursor on a layer.", "definitions": "Energies are electronic ones, in eV, with no zero-point term. A binding energy, a top and a reaction energy count from the surface and the molecule apart, and are negative where they lie lower. A reaction's top is its highest saddle, or what stands in for one, and its products may lie higher still. Its barrier is that top above the whole molecule's bound state, as it's given. No barrier was searched between that state and the gas or a path's start, so the desorption barrier is taken as the binding's size. A reaction's values are those of the site where its path was followed, and its product may lie lower at another. A table of the fastest reaction's rates takes each method's own fastest at each temperature. But on a layer each reaction's way in from the gas was followed too, and gives the top where it's the harder step. A layer's loss counts from the intact layer, with any co-reactant apart. It's that of one of the better-held molecules, so a weaker one may go sooner, and the last ones later. A method that has no value for it is given r²SCAN+rVV10's in the fates. Those and the uptakes are a freshly dosed layer's, before any co-reactant. A star marks what is bound to the surface, and ·H a molecule or ligand that has taken up a hydrogen.", "rates": {"about": "Rates are by transition-state theory, from each named method's energies on r²SCAN+rVV10's structures, with a value for each temperature. The spread is the range of the methods' logarithms. rev-vdW-DF2 and optB88-vdW are close kin, so their agreement shows little. Gases are ideal, with their translation, rigid rotation, symmetry number and spin. Calculated vibrations are r²SCAN+rVV10's harmonic ones, of the whole molecule and of the surface's light atoms that it engages. A small imaginary one counts as real, and any under 50 cm⁻¹ is raised to that. Estimated vibrations come from a rule of ours, which turns a gas's rigid motions into soft vibrations and is fitted to calculated ones, so their prefactors are only typical ones. On 919 calculated states, most of them outside that fit, it misses the free energy's thermal part by 12% on average (about 13-fold in a rate at 280 °C), and by far more with bulky ligands, so it's shifted to match a like calculated state where there is one. For a bulky precursor that is bonded or reacting on an insulator's layer, that shift instead comes from fits of ours to how tightly its structure is held, made on about 4,000 calculated states. With each face left out in turn, they miss those states' thermal part by 5% on average (about threefold in a rate at 250 °C). They're less sure in the most crowded states, and at a top that is no saddle. On a conductor's layer the same fits are used, and are less sure, since they were made on insulators. They're corrected there by half of their mean miss on the clean face, for that precursor or else for others. Every site is taken to cover 0.2 nm², to match the calculated one, to ignore its neighbours and to trap each molecule that strikes it while it's empty. Desorption follows from that by detailed balance. “At once” marks a constant over kT/h, about 10¹³ s⁻¹, where this theory fails and no spread is given. A reaction's rate is how fast an unreacted site is converted for good, if that were its only reaction. A product can fall back until its by-product leaves, or until a further step uses it up, which is assumed to take a second. Only the time that a site spends unreacted is counted, unless a reaction's note says otherwise, so a rate can exceed that step's. A layer's group that leaves as a molecule counts as lost only once it's in the gas. An H atom that splits off an arriving molecule on a metal is assumed not to return. The rate includes the wait for a molecule, so it can't exceed the collisions, and methods that all reach that limit may still differ on the barrier. Tunnelling, other conformers and a weakly bound molecule's free gliding are left out, so the spread isn't the whole error. These are single steps on an ideal face, and not rates of growth.", "celsius": [150, 250, 350], "pressures_Pa": {"precursor": 10, "inhibitor": 100, "co-reactant": 100}}, "surfaces": {"Ru(0001)": {"is": "bare Ru(0001)", "work_function_eV": {"r²SCAN+rVV10": 5.15}}, "TiO₂": {"is": "amorphous TiO₂ with 4.1 OH per nm²", "note": "This is one patch of 1.5 nm² of one glass, whose sites differ from each other and from other patches'. It has a hollow about 5 Å deep.", "slab's_band_edges_from_the_vacuum_eV": {"r²SCAN+rVV10": {"highest_filled": -7.81, "lowest_empty": -4.6}, "HSE06-D3(BJ)": {"highest_filled": -8.55, "lowest_empty": -4.15}}}}, "precursor_on_the_clean_surfaces": {"Ru(0001)": {"cell": "1.01 nm², 64 atoms before the gas, 3×3 k-points and 540 eV", "doubts": ["Some of these results are doubtful; see the notes after them."], "whole_molecule": {"held_by": "10 bonds between its C and the face's Ru, 3 bonds between its Ru and the face's Ru and 1 bond between its O and the face's Ru", "shortest_distances_Å": {"its C to the face's Ru": 2.0, "its Ru to the face's Ru": 2.66, "its O to the face's Ru": 2.19}, "its_most_stretched_bond": "Ru–C, by 61%", "bader_charge_of_the_bound_molecule_e": -1.39, "binding_energy_eV": {"r²SCAN+rVV10": -4.17, "rev-vdW-DF2": -3.54, "optB88-vdW": -3.2, "spread": "0.97 eV (23%)"}, "vibrations": "calculated", "desorption": {"log10_prefactor_per_second_at_250_C": 18.9, "log10_rate_constant_per_second": {"r²SCAN+rVV10": [-32.3, -22.5, -15.8], "rev-vdW-DF2": [-24.7, -16.3, -10.7], "optB88-vdW": [-20.7, -13.1, -8.0], "spread": [11.6, 9.4, 7.8]}}}, "fastest_reaction_by_r²SCAN+rVV10_at_250_C": {"equation": "Ru(tmm)(CO)₃ → C₇H₅O₃Ru* + H*, by C–H scission", "doubts": ["Its top is the highest structure on the lowest way through all that DFT's search calculated, and may be no true saddle.", "Some of these results are doubtful; see the notes after them."], "sort": "scission of one of its C–H bonds", "lengths_at_its_top_Å": {"C–H, parting": 1.57}, "bader_charge_of_the_gas's_atoms_at_its_end_e": -1.74, "reaction_energy_eV": {"r²SCAN+rVV10": -4.55, "rev-vdW-DF2": -3.88, "optB88-vdW": -3.49, "spread": "1.06 eV (23%)"}, "vibrations": "calculated", "log10_prefactor_per_second_at_250_C": 13.1, "notes_on_the_results": {"doubts": ["An approximate top stands in for its transition state, so its rate is rough."]}}, "other_reactions": [{"equation": "Ru(tmm)(CO)₃ → Ru(tmm)(CO)₂* + CO*", "doubts": ["Some of these results are doubtful; see the notes after them."], "r²SCAN+rVV10": {"reaction_energy_eV": -4.26}, "notes_on_the_results": {"doubts": ["At 250 °C its product mostly falls back.", "Its top has no imaginary vibration among the atoms that were moved, so it's very flat, or needs more of the face to move.", "Its reaction energy is that of a lower form of the product, to which no way was calculated."]}}], "notes_on_the_results": {"doubts": ["The bound molecule has a bond far longer than in the gas (Ru–C, by 61%), so it's only loosely called whole. Its binding, and the barriers that count from it, are those of a molecule that has already opened or partly come apart."]}}, "TiO₂": {"cell": "1.46 nm², 117 atoms before the gas, 1×1 k-points and 540 eV", "whole_molecule": {"held_by": "1 hydrogen bond between its O and the face's H", "shortest_distances_Å": {"its O to the face's H": 2.29}, "bader_charge_of_the_bound_molecule_e": 0.0, "binding_energy_eV": {"r²SCAN+rVV10": -0.84, "rev-vdW-DF2": -0.67, "optB88-vdW": -0.98, "HSE06-D3(BJ)": -1.03, "ωB97M-V": -0.87, "spread": "0.36 eV (43%)"}, "vibrations": "calculated", "desorption": {"log10_prefactor_per_second_at_250_C": 17.2, "log10_rate_constant_per_second": {"r²SCAN+rVV10": [8.5, 10.2, 11.3], "rev-vdW-DF2": [10.5, 11.8, 12.6], "optB88-vdW": [6.8, 8.8, 10.1], "HSE06-D3(BJ)": [6.3, 8.4, 9.8], "ωB97M-V": [8.1, 9.9, 11.0], "spread": [4.2, 2.8]}}}, "fastest_reaction_by_r²SCAN+rVV10_at_250_C": {"equation": "O–H* + Ru(tmm)(CO)₃ → O–Ru(CO)₃(tmm·H)*", "doubts": ["Some of these results are doubtful; see the notes after them."], "sort": "addition of the face's O–H to its tmm ligand and its Ru", "lengths_at_its_top_Å": {"O–H, parting": 0.98, "H–C, forming": 2.0, "Ru–O, forming": 2.68}, "bader_charge_of_the_gas's_atoms_at_its_end_e": 0.75, "reaction_energy_eV": {"r²SCAN+rVV10": -1.5, "rev-vdW-DF2": -1.31, "optB88-vdW": -1.67, "HSE06-D3(BJ)": -1.63, "spread": "0.36 eV (24%)"}, "vibrations": "calculated", "log10_prefactor_per_second_at_250_C": 12.4, "notes_on_the_results": {"doubts": ["Its reaction energy is that of a lower form of the product, to which no way was calculated."]}}, "other_reactions": [{"equation": "Ru(tmm)(CO)₃ → Ru(tmm)(CO)₂* + CO", "doubts": ["Some of these results are doubtful; see the notes after them."], "r²SCAN+rVV10": {"reaction_energy_with_the_by_product_in_the_gas_eV": 0.86, "the_same_with_the_product_settled_to_a_lower_form_which_the_rates_do_not_use_eV": 0.73}, "notes_on_the_results": {"doubts": ["Another proposed path, which might be lower, came to nothing in DFT."]}}]}}, "inhibitor_on_the_clean_surfaces": {"Ru(0001)": {"cell": "1.01 nm², 64 atoms before the gas, 3×3 k-points and 540 eV", "whole_molecule": {"held_by": "1 bond between its O and the face's Ru", "shortest_distances_Å": {"its O to the face's Ru": 2.25}, "bader_charge_of_the_bound_molecule_e": 0.02, "binding_energy_eV": {"r²SCAN+rVV10": -1.01, "rev-vdW-DF2": -0.82, "optB88-vdW": -0.85, "spread": "0.19 eV (19%)"}, "vibrations": "calculated", "desorption": {"log10_prefactor_per_second_at_250_C": 16.4, "log10_rate_constant_per_second": {"r²SCAN+rVV10": [5.4, 7.5, 8.9], "rev-vdW-DF2": [7.6, 9.3, 10.5], "optB88-vdW": [7.2, 9.0, 10.2], "spread": [2.2, 1.8, 1.6]}}}, "fastest_reaction_by_r²SCAN+rVV10_at_250_C": {"equation": "EtOH → C₂H₅O* + H*, by C–H scission", "doubts": ["Some of these results are doubtful; see the notes after them."], "sort": "scission of one of its C–H bonds", "lengths_at_its_top_Å": {"C–H, parting": 1.52}, "bader_charge_of_the_gas's_atoms_at_its_end_e": -0.55, "reaction_energy_eV": {"r²SCAN+rVV10": -1.32, "rev-vdW-DF2": -1.01, "optB88-vdW": -0.89, "spread": "0.43 eV (33%)"}, "vibrations": "calculated", "log10_prefactor_per_second_at_250_C": 12.0, "notes_on_the_results": {"doubts": ["By r²SCAN+rVV10 at 250 °C its H could return within a second, so its rate holds only if that H is carried off."]}}, "other_reactions": [{"equation": "EtOH → OEt* + H*, by O–H scission", "r²SCAN+rVV10": {"reaction_energy_eV": -1.74}}]}, "TiO₂": {"cell": "1.46 nm², 117 atoms before the gas, 1×1 k-points and 540 eV", "whole_molecule": {"held_by": "1 bond between its O and the face's Ti and 1 hydrogen bond between its H and the face's O", "shortest_distances_Å": {"its O to the face's Ti": 2.09, "its H to the face's O": 1.6}, "its_most_stretched_bond": "O–H, by 4%", "bader_charge_of_the_bound_molecule_e": 0.07, "binding_energy_eV": {"r²SCAN+rVV10": -1.24, "rev-vdW-DF2": -1.07, "optB88-vdW": -1.16, "HSE06-D3(BJ)": -1.18, "ωB97M-V": -1.2, "spread": "0.17 eV (14%)"}, "vibrations": "calculated", "desorption": {"log10_prefactor_per_second_at_250_C": 17.7, "log10_rate_constant_per_second": {"r²SCAN+rVV10": [4.1, 6.7, 8.5], "rev-vdW-DF2": [6.2, 8.4, 9.9], "optB88-vdW": [5.1, 7.5, 9.2], "HSE06-D3(BJ)": [4.9, 7.4, 9.0], "ωB97M-V": [4.7, 7.2, 8.8], "spread": [2.1, 1.4]}}}, "fastest_reaction_by_r²SCAN+rVV10_at_250_C": {"equation": "OH* + EtOH → OEt* + H₂O", "doubts": ["Some of these results are doubtful; see the notes after them."], "sort": "condensation of its O–H with the face's O–H group", "lengths_at_its_top_Å": {"O–H, parting": 4.64, "H–O, forming": 0.97, "Ti–O, forming": 1.77}, "desorption_barrier_of_the_by_product_eV": {"rev-vdW-DF2": 0.64, "optB88-vdW": 0.7, "HSE06-D3(BJ)": 0.68, "ωB97M-V": 0.74}, "vibrations": "calculated", "log10_prefactor_per_second_at_250_C": 14.0, "notes_on_the_results": {"doubts": ["Another proposed path, which might be lower, came to nothing in DFT.", "Its saddle is very loose, or another motion's."]}}, "other_reactions": [{"equation": "EtOH → OEt* + H*, by O–H scission", "doubts": ["Some of these results are doubtful; see the notes after them."], "r²SCAN+rVV10": {"reaction_energy_eV": -0.66}, "notes_on_the_results": {"doubts": ["At 250 °C its product mostly falls back.", "Its saddle is very loose, or another motion's."]}}]}}, "inhibitor_layers": {"Ru(0001)": {"form": "a layer of C₂H₅O from EtOH, held by O–Ru bonds (EtOH → C₂H₅O* + ½ H₂)", "molecules_in_the_cell": 9, "molecules_per_nm2": 5.7, "height_Å": 4.6, "bonds_to_the_face": {"O–Ru": {"for_each_molecule": 2.6, "mean_Å": 2.17}}, "share_of_the_face_hidden_from_above": 0.93, "widest_opening_from_above_Å": 1.1, "widest_opening_with_one_missing_Å": 1.6, "energy_of_adding_the_first_eV": {"r²SCAN+rVV10": -1.15, "rev-vdW-DF2": -1.01, "optB88-vdW": -1.08, "spread": "0.14 eV (12%)"}, "loss_by_heat": {"equation": "C₂H₅O* → C₂H₄O + H*", "doubts": ["Some of these results are doubtful; see the notes after them."], "note": "In r²SCAN+rVV10 its top is crossed far faster than this, and the rate is set by the escape of what leaves.", "reaction_energy_with_the_by_product_adsorbed_eV": {"r²SCAN+rVV10": -0.02, "rev-vdW-DF2": -0.02, "optB88-vdW": 0.07, "spread": "0.09 eV"}, "reaction_energy_with_the_by_product_in_the_gas_eV": {"r²SCAN+rVV10": 1.34, "rev-vdW-DF2": 1.13, "optB88-vdW": 1.29, "spread": "0.21 eV (16%)"}, "vibrations": "calculated", "log10_rate_per_molecule_per_second": {"r²SCAN+rVV10": [3.2, 6.1, 8.0], "rev-vdW-DF2": [5.7, 8.0, 9.2], "optB88-vdW": [4.8, 7.2, 8.6], "spread": [2.5, 1.9, 1.2]}, "notes_on_the_results": {"doubts": ["The layer is crowded, in that its weakest molecule gains 0.6 eV less than a lone one in r²SCAN+rVV10. Any one molecule's loss can relieve that, so a fast loss may only thin the layer."]}}}, "TiO₂": {"form": "a layer of C₂H₅O from EtOH, held by O–Ti bonds, in place of some of the face's OH (EtOH + OH* → C₂H₅O* + H₂O)", "doubts": ["Some of these results are doubtful; see the notes after them."], "molecules_in_the_cell": 6, "molecules_per_nm2": 4.1, "bonds_to_the_face": {"O–Ti": {"for_each_molecule": 1.5, "mean_Å": 1.95}}, "share_of_the_face_hidden_from_above": 0.69, "widest_opening_from_above_Å": 3.2, "widest_opening_with_one_missing_Å": 3.3, "energy_of_adding_the_first_eV": {"r²SCAN+rVV10": -0.41, "rev-vdW-DF2": -0.41, "optB88-vdW": -0.5, "HSE06-D3(BJ)": -0.46, "ωB97M-V": -0.4, "spread": "0.10 eV (24%)"}, "loss_by_heat": {"equation": "C₂H₅O* → C₂H₄ + O* + H*", "doubts": ["Some of these results are doubtful; see the notes after them."], "reaction_energy_with_the_by_product_in_the_gas_eV": {"r²SCAN+rVV10": 0.77, "rev-vdW-DF2": 0.7, "optB88-vdW": 0.8, "HSE06-D3(BJ)": 0.86, "ωB97M-V": 0.7, "spread": "0.16 eV (21%)"}, "vibrations": "calculated", "log10_rate_per_molecule_per_second": {"r²SCAN+rVV10": [-5.1, -1.8, 0.5], "rev-vdW-DF2": [-4.9, -1.6, 0.6], "optB88-vdW": [-5.8, -2.3, 0.0], "HSE06-D3(BJ)": [-5.2, -1.9, 0.4], "ωB97M-V": [-7.0, -3.3, -0.8], "spread": [2.1, 1.4]}, "notes_on_the_results": {"doubts": ["The layer is crowded, in that its weakest molecule gains 0.5 eV less than a lone one in r²SCAN+rVV10. Any one molecule's loss can relieve that, so a fast loss may only thin the layer."]}}, "loss_by_H₂": {"equation": "C₂H₅O* + H₂ → EtOH + H*", "doubts": ["Some of these results are doubtful; see the notes after them."], "reaction_energy_with_the_by_product_in_the_gas_eV": {"r²SCAN+rVV10": 1.56, "rev-vdW-DF2": 1.52, "optB88-vdW": 1.69, "HSE06-D3(BJ)": 1.35, "ωB97M-V": 1.41, "spread": "0.34 eV (22%)"}, "vibrations": "calculated", "log10_rate_per_molecule_per_second": {"r²SCAN+rVV10": [-12.3, -9.2, -7.2], "rev-vdW-DF2": [-13.2, -10.0, -7.9], "optB88-vdW": [-13.7, -10.4, -8.2], "HSE06-D3(BJ)": [-11.9, -9.0, -7.0], "ωB97M-V": [-13.5, -10.3, -8.1], "spread": [1.8, 1.4, 1.2]}, "notes_on_the_results": {"doubts": ["The layer is crowded, in that its weakest molecule gains 0.5 eV less than a lone one in r²SCAN+rVV10. Any one molecule's loss can relieve that, so a fast loss may only thin the layer."]}}, "notes_on_the_results": {"doubts": ["Its first molecule's energy is -0.41 eV in r²SCAN+rVV10, where the separate calculation of its reactions on the clean face gave +0.13, at another site or in another pose or cell."]}}}, "precursor_on_a_full_layer": {"Ru(0001)": {"note": "These take the layer as given, though r²SCAN+rVV10 doesn't show it to stay at 150 or 250 or 350 °C.", "doubts": ["Some of these results are doubtful; see the notes after them."], "whole_molecule": {"held_by": "no bond or hydrogen bond, going by distances", "shortest_distances_Å": {"its O to an inhibitor's H": 2.62}, "height_of_its_Ru_above_the_undisturbed_layer's_highest_heavy_atom_Å": 2.7, "bader_charge_of_the_bound_molecule_e": -0.02, "binding_energy_eV": {"r²SCAN+rVV10": -0.47, "rev-vdW-DF2": -0.37, "optB88-vdW": -0.57, "spread": "0.20 eV (43%)"}, "vibrations": "estimated", "desorption": {"log10_rate_constant_per_second": {"r²SCAN+rVV10": ["at once", "at once", "at once"], "rev-vdW-DF2": ["at once", "at once", "at once"], "optB88-vdW": [12.1, "at once", "at once"]}}}, "fastest_reaction_by_r²SCAN+rVV10_at_250_C": {"equation": "Ru(tmm)(CO)₃ → C₇H₅O₃Ru* + H*, by C–H scission", "doubts": ["Some of these results are doubtful; see the notes after them."], "sort": "scission of one of its C–H bonds", "lengths_at_its_top_Å": {"C–H, parting": 1.68}, "reaction_energy_eV": {"r²SCAN+rVV10": 0.02, "rev-vdW-DF2": 0.45, "optB88-vdW": 0.33, "spread": "0.43 eV"}, "vibrations": "estimated", "log10_prefactor_per_second_at_250_C": 11.9, "notes_on_the_results": {"doubts": ["By r²SCAN+rVV10 at 250 °C its H could return within a second, so its rate holds only if that H is carried off.", "Its saddle wasn't followed down to the reactants and the products.", "The search moved inhibitors by up to 2.1 Å across the face, and the energies include that. No barrier to those moves was calculated, so the layer may block more than this shows."]}}, "notes_on_the_results": {"doubts": ["The whole precursor also has a lower state between the inhibitors. The rates don't wait in it, and so may be too high where it's cool."]}}, "TiO₂": {"note": "These take the layer as given, though r²SCAN+rVV10 doesn't show it to stay at 350 °C.", "cell": "1.46 nm², with 153 atoms in the slab and its layer, 1×1 k-points and a cutoff of 540 eV", "not_searched": ["The layer leaves no site for addition of the face's O–H to its tmm ligand and its Ru."], "whole_molecule": {"held_by": "no bond or hydrogen bond, going by distances", "shortest_distances_Å": {"its H to the face's Ti": 2.96}, "height_of_its_Ru_above_the_undisturbed_layer's_highest_heavy_atom_Å": 1.2, "bader_charge_of_the_bound_molecule_e": -0.01, "binding_energy_eV": {"r²SCAN+rVV10": -0.7, "rev-vdW-DF2": -0.6, "optB88-vdW": -0.85, "HSE06-D3(BJ)": -0.77, "ωB97M-V": -0.75, "spread": "0.25 eV (36%)"}, "vibrations": "estimated", "desorption": {"log10_prefactor_per_second_at_250_C": 17.6, "log10_rate_constant_per_second": {"r²SCAN+rVV10": [10.5, 11.9, 12.8], "rev-vdW-DF2": [11.7, 12.9, "at once"], "optB88-vdW": [8.8, 10.5, 11.6], "HSE06-D3(BJ)": [9.8, 11.3, 12.3], "ωB97M-V": [10.0, 11.4, 12.4], "spread": [2.9, 2.4, null]}}}, "fastest_reaction_by_r²SCAN+rVV10_at_250_C": {"equation": "[C₂H₅O]* + Ru(tmm)(CO)₃ → [C₂H₅O]Ru(tmm)(CO)₂* + CO, where the inhibitor's group is in square brackets", "doubts": ["Some of these results are doubtful; see the notes after them."], "sort": "an attack at a lone pair of the inhibitor's O", "lengths_at_its_top_Å": {"Ru–C, parting": 2.69, "Ru–O, forming": 2.6}, "reaction_energy_with_the_by_product_in_the_gas_eV": {"r²SCAN+rVV10": 0.68, "rev-vdW-DF2": 0.8, "optB88-vdW": 0.5, "HSE06-D3(BJ)": 0.56, "ωB97M-V": 0.34, "spread": "0.46 eV (68%)"}, "desorption_barrier_of_the_by_product_eV": {"r²SCAN+rVV10": 0.17, "rev-vdW-DF2": 0.16, "optB88-vdW": 0.24, "HSE06-D3(BJ)": 0.2, "ωB97M-V": 0.18, "spread": "0.08 eV (47%)"}, "vibrations": "estimated", "log10_prefactor_per_second_at_250_C": 13.1, "notes_on_the_results": {"doubts": ["Its saddle wasn't followed down to the reactants and the products."]}}, "other_reactions": [{"equation": "Ru(tmm)(CO)₃ → Ru(tmm)(CO)₂* + CO", "r²SCAN+rVV10": {"reaction_energy_with_the_by_product_in_the_gas_eV": 0.89}}]}}, "precursor_on_a_layer_with_one_molecule_missing": {"Ru(0001)": {"note": "These take the layer as given, though r²SCAN+rVV10 doesn't show it to stay at 150 or 250 or 350 °C.", "whole_molecule": {"held_by": "no bond or hydrogen bond, going by distances", "shortest_distances_Å": {"its O to an inhibitor's H": 2.68}, "height_of_its_Ru_above_the_undisturbed_layer's_highest_heavy_atom_Å": 3.0, "bader_charge_of_the_bound_molecule_e": -0.01, "binding_energy_eV": {"r²SCAN+rVV10": -0.42, "rev-vdW-DF2": -0.33, "optB88-vdW": -0.53, "spread": "0.20 eV (48%)"}, "vibrations": "estimated", "desorption": {"log10_rate_constant_per_second": {"r²SCAN+rVV10": ["at once", "at once", "at once"], "rev-vdW-DF2": ["at once", "at once", "at once"], "optB88-vdW": [12.6, "at once", "at once"]}}}, "other_reactions": [{"equation": "Ru(tmm)(CO)₃ → C₇H₅O₃Ru* + H*, by C–H scission", "doubts": ["Its product was made from a whole precursor that had reached the metal, by moving one H atom, and no path to that form was searched.", "Some of these results are doubtful; see the notes after them."], "notes_on_the_results": {"doubts": ["The search moved inhibitors by up to 1.6 Å across the face, and the energies include that. No barrier to those moves was calculated, so the layer may block more than this shows."]}}], "notes_on_the_results": {"doubts": ["The whole precursor binds more strongly once it has entered between the inhibitors, which is listed as a reaction."]}}, "TiO₂": {"note": "These take the layer as given, though r²SCAN+rVV10 doesn't show it to stay at 350 °C.", "cell": "1.46 nm², with 147 atoms in the slab and its layer, 1×1 k-points and a cutoff of 540 eV", "whole_molecule": {"held_by": "no bond or hydrogen bond, going by distances", "shortest_distances_Å": {"its H to the face's O": 2.39}, "height_of_its_Ru_above_the_undisturbed_layer's_highest_heavy_atom_Å": 0.6, "bader_charge_of_the_bound_molecule_e": 0.0, "binding_energy_eV": {"r²SCAN+rVV10": -0.63, "rev-vdW-DF2": -0.52, "optB88-vdW": -0.81, "HSE06-D3(BJ)": -0.75, "ωB97M-V": -0.71, "spread": "0.29 eV (46%)"}, "vibrations": "estimated", "desorption": {"log10_prefactor_per_second_at_250_C": 17.6, "log10_rate_constant_per_second": {"r²SCAN+rVV10": [11.4, 12.6, "at once"], "rev-vdW-DF2": [12.7, "at once", "at once"], "optB88-vdW": [9.3, 10.9, 11.9], "HSE06-D3(BJ)": [10.0, 11.4, 12.4], "ωB97M-V": [10.5, 11.8, 12.7], "spread": [null, null]}}}, "fastest_reaction_by_r²SCAN+rVV10_at_250_C": {"equation": "O–H* + Ru(tmm)(CO)₃ → O–Ru(CO)₃(tmm·H)*", "doubts": ["Some of these results are doubtful; see the notes after them."], "sort": "addition of the face's O–H to its tmm ligand and its Ru", "lengths_at_its_top_Å": {"O–H, parting": 1.16, "H–C, forming": 1.49, "Ru–O, forming": 2.23}, "vibrations": "calculated and estimated", "log10_prefactor_per_second_at_250_C": 12.6, "notes_on_the_results": {"doubts": ["By r²SCAN+rVV10 at 250 °C its product mostly falls back, so its rate rests on the assumed further step, and would be higher if that is quicker."]}}, "other_reactions": [{"equation": "Ru(tmm)(CO)₃ → Ru(tmm)(CO)₂* + CO", "doubts": ["Some of these results are doubtful; see the notes after them."], "r²SCAN+rVV10": {"reaction_energy_with_the_by_product_in_the_gas_eV": 1.02}, "notes_on_the_results": {"doubts": ["Its saddle wasn't followed down to the reactants and the products."]}}, {"equation": "[C₂H₅O]* + Ru(tmm)(CO)₃ → [C₂H₅O]Ru(tmm)(CO)₂* + CO, where the inhibitor's group is in square brackets", "doubts": ["Some of these results are doubtful; see the notes after them."], "r²SCAN+rVV10": {"reaction_energy_with_the_by_product_in_the_gas_eV": 0.57}, "notes_on_the_results": {"doubts": ["Its saddle wasn't followed down to the reactants and the products."]}}]}}, "comparison": {"about": "These are calculated steps on ideal slabs, and no forecast of whether or where a film grows, even where the methods agree. A rule that we built on such steps called 22 of 50 published cases of selective deposition rightly (44%), where always saying “no selectivity” gets 25. What follows comes from the same states as the rates above. The precursor's uptake is how often an empty site gains it for at least a second. Where the bound molecule stays that long, every collision is assumed to count, less any that a calculated saddle before that state turns back. Otherwise it's the collisions times the chance of its likeliest reaction that leaves its central atom there. It has a range where a product can fall back or carry that atom off, or where the whole molecule, if it ignored its neighbours, would fill most sites but leaves within a second, as the further step that uses that state up takes a second or no time. Where r²SCAN+rVV10 has a by-product leave within that second, its calculated exit is the further step, and gives no range. By our own criterion the inhibitor stays where a lone molecule takes the layer's form within 100 s at 100 Pa, and then can't return to the gas within a second. A form that loses an H to a metal, or an acidic one to a bare metallic nitride's N or a metal's adsorbed O (whose hop to the metal is assumed), stays instead unless it's over 0.2 eV uphill in free energy, with that H adsorbed or gone as H₂ at 0.1 Pa, and always where we lack the H's energy. The layer is then taken to be complete, unless heat removes one of its molecules, or takes one over the top of a scission on a metal (other than a β hydrogen's), within a second, which may only thin it, and the precursor then has no rate. Nor has it where a form that wouldn't last crosses such a top, or loses one of two fragments other than H, sooner than it returns to the gas. Otherwise, where no form stays the surface is taken to be clean, though a few molecules may still break there, and where only another form does, whose layer wasn't calculated, the precursor has no rate. A layer is full by our own cut-off on what a further molecule gains, and a missing molecule's site is as it was before the inhibitor came. Further bonds, cross-links and reactions of a molecule's leftover ligands are left out, and only a few sorts of loss were searched. A form that has given off a by-product is assumed not to return, though on a hydroxylated oxide it might, by taking a neighbouring OH's proton.", "the_inhibitor's_fate": {"Ru(0001)": {"r²SCAN+rVV10": ["thins or decomposes", "thins or decomposes", "thins or decomposes"], "rev-vdW-DF2": ["thins or decomposes", "thins or decomposes", "thins or decomposes"], "optB88-vdW": ["thins or decomposes", "thins or decomposes", "thins or decomposes"]}, "TiO₂": {"r²SCAN+rVV10": ["stays", "stays", "thins or decomposes"], "rev-vdW-DF2": ["stays", "stays", "thins or decomposes"], "optB88-vdW": ["stays", "stays", "thins or decomposes"], "HSE06-D3(BJ)": ["stays", "stays", "thins or decomposes"], "ωB97M-V": ["stays", "stays", "stays"]}}, "log10_of_the_precursor's_uptake_on_Ru(0001)_over_that_on_TiO₂": {"without the inhibitor": {"r²SCAN+rVV10": [9.1, 8.3, 7.8], "rev-vdW-DF2": [9.9, 8.9, 8.8], "optB88-vdW": [6.9, 6.5, 6.3], "spread": [3.0, 2.4, 2.5]}}, "at_250_C": {"the inhibitor": "By r²SCAN+rVV10, on Ru(0001) the inhibitor thins or decomposes, and on TiO₂ it stays. On Ru(0001) the layer's form lasts only if the H that it loses is carried off. On Ru(0001) heat removes a better-held molecule of the layer in about 10^-6 s (C₂H₅O* → C₂H₄O + H*, +1.3 eV). What that leaves can differ from the calculated gap. On TiO₂ heat removes a better-held molecule of the layer in about 10^2 s (C₂H₅O* → C₂H₄ + O* + H*, +0.8 eV), which may only thin it, as it's crowded. What that leaves can differ from the calculated gap.", "without the inhibitor": "By r²SCAN+rVV10, on Ru(0001) the precursor binds by 4.2 eV and stays, and is assumed to be taken up at every collision, which is an upper limit, as any barrier on its way in is left out. On Ru(0001) its bound state already has a bond far longer than in the gas, and so is partly reacted. On TiO₂ the precursor is taken up by reacting (O–H* + Ru(tmm)(CO)₃ → O–Ru(CO)₃(tmm·H)*), at about 10^-4 s⁻¹. Its calculated uptake is at least tenfold faster on Ru(0001) by all 3 methods."}}, "run_times": {"about": "Measured hours of all the calculations that this pair draws on, most of which other records share. A card is a GPU.", "programs": ["dft", "dft", "PET-MAD-S 1.6.0", "dft-python", "simple-dftd3 1.7"], "r²SCAN+rVV10": {"core_hours": 2058.12, "card_hours": 0.29}, "rev-vdW-DF2": {"core_hours": 303.44}, "optB88-vdW": {"core_hours": 303.92}, "HSE06-D3(BJ)": {"core_hours": 84.99, "card_hours": 0.2}, "ωB97M-V": {"core_hours": 339.77, "card_hours": 0.34}, "searches, and other runs": {"core_hours": 979.6, "card_hours": 0.45}}}